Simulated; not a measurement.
{"formula": "Nb14S5", "space_group": "Pnma", "property": "phonon spectrum", "method": {"name": "harmonic phonons by finite displacements in r²SCAN", "program": "The DFT code for the forces and phonopy 4.13 for the interpolation, with our own scripts for the force constants and sums", "known_error": "In our tests on crystals that r²SCAN makes metals without moments, the entropy at 298 K was typically 2% from the measured one and at worst 13% too low (13 crystals), the highest optical frequency at Γ, without any longitudinal shift, typically 4% and at worst 14% (14), and the zone's boundary wasn't tested."}, "notes": ["The force constants are from frozen waves at 8 distinct wavevectors, on a superlattice that is at least 6 Å across. The softest waves were calculated again with more k-points.", "The electrons are smeared by 0.15 eV, which weakens any anomaly that comes from the Fermi surface.", "On a superlattice under 10 Å across the displacements may be off by 5% or more, since it has few of the long waves on which they rest.", "The sums over the modes are given whether or not the crystal survives to each temperature, and leave out anharmonicity, thermal expansion and the electrons' part.", "The k-points can move a metal's low modes far: in our tests a denser mesh raised one by half in one metal, and made a large imaginary one real in another.", "An instability that the Fermi surface causes between the calculated wavevectors could be missed, as could a weak one to a uniform strain.", "The Debye temperature is that of a Debye spectrum with the same mean frequency, and can lie far from the usual one, which rests on the sound waves.", "The dispersion's lines are in the reciprocal axes of the conventional cell, and run from Γ up to the wave that doubles the primitive cell. A point with * is interpolated, which is least sure for the lowest branches, and can make a real mode imaginary. On a superlattice under 10 Å across, a low mode with * can be off by half or more, as one was in our test of HfVGe. Only the lowest and the highest modes are listed, and … stands for the rest.", "Wavevectors q are in the reciprocal axes of the conventional cell."], "values": {"has_imaginary_modes": false, "highest_frequency_cm-1": 410, "optical_frequencies_at_gamma_cm-1": [52, 55, 56, 57, 57, 60, 60, 61, 69, 71, 74, 77, 78, 81, 82, 84, 88, 93, 96, 97, 97, 101, 101, 102, 103, 106, 108, 109, 110, 110, 110, 111, 115, 115, 115, 116, 117, 117, 118, 121, 121, 123, 126, 128, 130, 130, 131, 131, 133, 134, 135, 135, 136, 137, 137, 139, 139, 139, 140, 141, 143, 143, 144, 145, 145, 146, 146, 147, 147, 149, 150, 151, 152, 154, 154, 154, 157, 158, 158, 159, 160, 160, 161, 162, 164, 165, 166, 167, 167, 167, 168, 169, 170, 170, 172, 174, 175, 176, 177, 177, 177, 178, 180, 180, 181, 181, 182, 183, 183, 183, 184, 184, 184, 185, 186, 186, 187, 187, 188, 189, 189, 190, 192, 193, 196, 197, 197, 198, 200, 203, 203, 204, 205, 206, 207, 207, 208, 209, 210, 213, 213, 213, 213, 214, 215, 215, 219, 220, 221, 222, 223, 226, 227, 229, 229, 230, 231, 233, 237, 245, 247, 247, 250, 257, 258, 259, 260, 260, 260, 267, 268, 268, 269, 280, 282, 283, 283, 299, 302, 302, 303, 328, 328, 330, 330, 332, 333, 336, 336, 336, 338, 338, 338, 340, 340, 341, 341, 342, 342, 343, 343, 344, 345, 347, 348, 353, 353, 354, 355, 357, 359, 359, 361, 368, 368, 368, 369, 383, 384, 384, 384, 390, 390, 391, 392], "frequencies_at_zone_boundary_cm-1": {"q = (0, 0, 1/2)": [28, 28, 29, 29, 51, 51, 58, 58, 63, 63, 65, 65, 68, 68, 80, 80, 82, 82, 82, 82, 93, 93, 98, 98, 100, 100, 102, 102, 106, 106, 108, 108, 112, 112, 115, 115, 116, 116, 117, 117, 118, 118, 122, 122, 128, 128, 130, 130, 130, 130, 132, 132, 136, 136, 136, 136, 137, 137, 139, 139, 140, 140, 142, 142, 143, 143, 143, 143, 146, 146, 148, 148, 148, 148, 154, 154, 156, 156, 158, 158, 160, 160, 160, 160, 162, 162, 163, 163, 166, 166, 168, 168, 168, 168, 168, 168, 169, 169, 174, 174, 177, 177, 178, 178, 179, 179, 180, 180, 181, 181, 182, 182, 183, 183, 185, 185, 186, 186, 187, 187, 188, 188, 188, 188, 192, 192, 196, 196, 197, 197, 200, 200, 203, 203, 205, 205, 208, 208, 208, 208, 210, 210, 213, 213, 214, 214, 214, 214, 217, 217, 221, 221, 223, 223, 226, 226, 230, 230, 232, 232, 235, 235, 246, 246, 249, 249, 258, 258, 259, 259, 260, 260, 268, 268, 269, 269, 281, 281, 283, 283, 301, 301, 303, 303, 328, 328, 331, 331, 333, 333, 336, 336, 337, 337, 339, 339, 341, 341, 341, 341, 341, 341, 342, 342, 345, 345, 348, 348, 353, 353, 355, 355, 358, 358, 360, 360, 368, 368, 369, 369, 383, 383, 384, 384, 390, 390, 391, 391], "q = (1/2, 0, 0)": [30, 30, 30, 30, 55, 55, 58, 58, 61, 61, 61, 61, 68, 68, 81, 81, 84, 84, 86, 86, 94, 94, 97, 97, 99, 99, 100, 100, 105, 105, 109, 109, 111, 111, 111, 111, 114, 114, 116, 116, 121, 121, 124, 124, 124, 124, 129, 129, 132, 132, 134, 134, 135, 135, 136, 136, 139, 139, 140, 140, 141, 141, 142, 142, 143, 143, 145, 145, 146, 146, 148, 148, 148, 148, 152, 152, 154, 154, 158, 158, 159, 159, 161, 161, 163, 163, 163, 163, 164, 164, 168, 168, 168, 168, 170, 170, 172, 172, 173, 173, 174, 174, 176, 176, 178, 178, 179, 179, 182, 182, 183, 183, 184, 184, 185, 185, 186, 186, 186, 186, 188, 188, 189, 189, 191, 191, 192, 192, 199, 199, 203, 203, 203, 203, 204, 204, 207, 207, 208, 208, 209, 209, 213, 213, 213, 213, 214, 214, 219, 219, 222, 222, 223, 223, 226, 226, 230, 230, 230, 230, 236, 236, 246, 246, 249, 249, 258, 258, 259, 259, 260, 260, 268, 268, 269, 269, 281, 281, 283, 283, 302, 302, 303, 303, 329, 329, 330, 330, 333, 333, 336, 336, 337, 337, 339, 339, 340, 340, 341, 341, 342, 342, 343, 343, 346, 346, 347, 347, 353, 353, 355, 355, 358, 358, 360, 360, 367, 367, 369, 369, 383, 383, 384, 384, 390, 390, 391, 391], "q = (1/2, 0, 1/2)": [37, 37, 39, 39, 41, 41, 42, 42, 73, 73, 76, 76, 77, 77, 80, 80, 83, 83, 84, 84, 88, 88, 88, 88, 91, 91, 94, 94, 101, 101, 107, 107, 109, 109, 115, 115, 117, 117, 119, 119, 122, 122, 127, 127, 128, 128, 132, 132, 133, 133, 134, 134, 134, 134, 137, 137, 137, 137, 140, 140, 141, 141, 142, 142, 142, 142, 146, 146, 146, 146, 147, 147, 150, 150, 152, 152, 154, 154, 158, 158, 160, 160, 161, 161, 163, 163, 164, 164, 164, 164, 166, 166, 167, 167, 168, 168, 171, 171, 174, 174, 174, 174, 175, 175, 178, 178, 180, 180, 180, 180, 182, 182, 184, 184, 185, 185, 185, 185, 186, 186, 186, 186, 188, 188, 192, 192, 194, 194, 199, 199, 201, 201, 203, 203, 205, 205, 206, 206, 207, 207, 209, 209, 212, 212, 213, 213, 214, 214, 220, 220, 221, 221, 223, 223, 225, 225, 229, 229, 231, 231, 236, 236, 246, 246, 249, 249, 258, 258, 259, 259, 260, 260, 268, 268, 268, 268, 281, 281, 282, 282, 301, 301, 303, 303, 328, 328, 330, 330, 333, 333, 336, 336, 337, 337, 338, 338, 341, 341, 341, 341, 341, 341, 343, 343, 346, 346, 346, 346, 353, 353, 355, 355, 358, 358, 360, 360, 367, 367, 369, 369, 383, 383, 384, 384, 391, 391, 391, 391], "q = (0, 1/2, 0)": [105, 105, 107, 107, 112, 112, 113, 113, 126, 126, 126, 126, 136, 136, 136, 136, 138, 138, 138, 138, 142, 142, 142, 142, 144, 144, 145, 145, 146, 146, 147, 147, 148, 148, 150, 150, 152, 152, 152, 152, 154, 154, 154, 154, 157, 157, 157, 157, 157, 157, 158, 158, 160, 160, 161, 161, 163, 163, 163, 163, 164, 164, 166, 166, 167, 167, 167, 167, 168, 168, 168, 168, 169, 169, 171, 171, 173, 173, 173, 173, 173, 173, 174, 174, 174, 174, 176, 176, 177, 177, 178, 178, 178, 178, 180, 180, 181, 181, 183, 183, 184, 184, 184, 184, 186, 186, 188, 188, 189, 189, 190, 190, 190, 190, 191, 191, 192, 192, 195, 195, 197, 197, 198, 198, 199, 199, 200, 200, 200, 200, 204, 204, 204, 204, 205, 205, 205, 205, 208, 208, 208, 208, 210, 210, 212, 212, 213, 213, 217, 217, 218, 218, 218, 218, 220, 220, 232, 232, 234, 234, 237, 237, 237, 237, 252, 252, 253, 253, 269, 269, 270, 270, 283, 283, 283, 283, 309, 309, 310, 310, 316, 316, 316, 316, 319, 319, 320, 320, 332, 332, 332, 332, 338, 338, 338, 338, 345, 345, 347, 347, 349, 349, 350, 350, 350, 350, 351, 351, 359, 359, 360, 360, 368, 368, 369, 369, 394, 394, 394, 394, 403, 403, 403, 403, 410, 410, 410, 410], "q = (0, 1/2, 1/2)": [105, 105, 107, 107, 112, 112, 113, 113, 126, 126, 126, 126, 135, 135, 137, 137, 138, 138, 139, 139, 142, 142, 142, 142, 143, 143, 145, 145, 145, 145, 147, 147, 147, 147, 150, 150, 151, 151, 152, 152, 154, 154, 155, 155, 156, 156, 156, 156, 158, 158, 158, 158, 160, 160, 160, 160, 163, 163, 164, 164, 164, 164, 166, 166, 166, 166, 167, 167, 168, 168, 168, 168, 170, 170, 171, 171, 172, 172, 173, 173, 174, 174, 175, 175, 175, 175, 177, 177, 177, 177, 178, 178, 179, 179, 180, 180, 180, 180, 182, 182, 184, 184, 185, 185, 186, 186, 187, 187, 189, 189, 190, 190, 190, 190, 191, 191, 194, 194, 195, 195, 197, 197, 198, 198, 198, 198, 200, 200, 201, 201, 202, 202, 204, 204, 204, 204, 207, 207, 208, 208, 209, 209, 210, 210, 212, 212, 213, 213, 216, 216, 217, 217, 218, 218, 220, 220, 233, 233, 234, 234, 237, 237, 237, 237, 252, 252, 253, 253, 270, 270, 270, 270, 283, 283, 283, 283, 309, 309, 310, 310, 316, 316, 316, 316, 319, 319, 320, 320, 332, 332, 332, 332, 338, 338, 338, 338, 345, 345, 346, 346, 349, 349, 350, 350, 350, 350, 351, 351, 359, 359, 360, 360, 368, 368, 369, 369, 394, 394, 394, 394, 403, 403, 403, 403, 410, 410, 410, 410], "q = (1/2, 1/2, 0)": [106, 106, 106, 106, 113, 113, 113, 113, 126, 126, 126, 126, 136, 136, 136, 136, 138, 138, 138, 138, 142, 142, 142, 142, 145, 145, 145, 145, 147, 147, 147, 147, 148, 148, 148, 148, 152, 152, 152, 152, 154, 154, 154, 154, 156, 156, 156, 156, 158, 158, 158, 158, 160, 160, 160, 160, 164, 164, 164, 164, 165, 165, 165, 165, 167, 167, 167, 167, 168, 168, 168, 168, 170, 170, 170, 170, 173, 173, 173, 173, 173, 173, 173, 173, 175, 175, 175, 175, 177, 177, 177, 177, 181, 181, 181, 181, 182, 182, 182, 182, 184, 184, 184, 184, 186, 186, 186, 186, 189, 189, 189, 189, 191, 191, 191, 191, 194, 194, 194, 194, 196, 196, 196, 196, 200, 200, 200, 200, 202, 202, 202, 202, 205, 205, 205, 205, 207, 207, 207, 207, 209, 209, 209, 209, 213, 213, 213, 213, 217, 217, 217, 217, 219, 219, 219, 219, 233, 233, 233, 233, 237, 237, 237, 237, 253, 253, 253, 253, 270, 270, 270, 270, 283, 283, 283, 283, 310, 310, 310, 310, 316, 316, 316, 316, 320, 320, 320, 320, 332, 332, 332, 332, 338, 338, 338, 338, 346, 346, 346, 346, 349, 349, 349, 349, 351, 351, 351, 351, 359, 359, 359, 359, 368, 368, 368, 368, 394, 394, 394, 394, 403, 403, 403, 403, 410, 410, 410, 410], "q = (1/2, 1/2, 1/2)": [106, 106, 106, 106, 112, 112, 112, 112, 126, 126, 126, 126, 136, 136, 136, 136, 138, 138, 138, 138, 142, 142, 142, 142, 144, 144, 144, 144, 147, 147, 147, 147, 148, 148, 148, 148, 152, 152, 152, 152, 154, 154, 154, 154, 156, 156, 156, 156, 158, 158, 158, 158, 159, 159, 159, 159, 163, 163, 163, 163, 166, 166, 166, 166, 167, 167, 167, 167, 168, 168, 168, 168, 171, 171, 171, 171, 172, 172, 172, 172, 174, 174, 174, 174, 176, 176, 176, 176, 178, 178, 178, 178, 180, 180, 180, 180, 182, 182, 182, 182, 183, 183, 183, 183, 186, 186, 186, 186, 190, 190, 190, 190, 191, 191, 191, 191, 194, 194, 194, 194, 196, 196, 196, 196, 200, 200, 200, 200, 201, 201, 201, 201, 204, 204, 204, 204, 207, 207, 207, 207, 210, 210, 210, 210, 213, 213, 213, 213, 217, 217, 217, 217, 219, 219, 219, 219, 234, 234, 234, 234, 237, 237, 237, 237, 253, 253, 253, 253, 270, 270, 270, 270, 283, 283, 283, 283, 310, 310, 310, 310, 316, 316, 316, 316, 320, 320, 320, 320, 332, 332, 332, 332, 338, 338, 338, 338, 346, 346, 346, 346, 349, 349, 349, 349, 351, 351, 351, 351, 359, 359, 359, 359, 368, 368, 368, 368, 394, 394, 394, 394, 403, 403, 403, 403, 410, 410, 410, 410]}, "dispersion_cm-1": {"(ζ, 0, 0)": {"ζ = 0": [0, 0, 0, 52, 55, 56, 57, 57, 60, 60, 61, 69, 71, 74, 77, 78, 81, 82, "…", 384, 390, 390, 391, 392], "ζ = 1/4*": [15, 15, 28, 43, 45, 54, 57, 57, 62, 64, 65, 69, 72, 74, 75, 80, "…", 384, 390, 390, 391, 392], "ζ = 1/2": [30, 30, 30, 30, 55, 55, 58, 58, 61, 61, 61, 61, 68, 68, 81, 81, 84, 84, 86, 86, 94, 94, 97, 97, 99, 99, 100, 100, 105, 105, "…", 369, 369, 383, 383, 384, 384, 390, 390, 391, 391]}, "(0, ζ, 0)": {"ζ = 0": [0, 0, 0, 52, 55, 56, 57, 57, 60, 60, 61, 69, 71, 74, 77, 78, 81, 82, "…", 384, 390, 390, 391, 392], "ζ = 1/4*": [81, 82, 92, 93, 94, 96, 96, 97, 98, 99, 105, 105, 105, 107, 110, "…", 384, 386, 387, 387, 387], "ζ = 1/2": [105, 105, 107, 107, 112, 112, 113, 113, 126, 126, 126, 126, 136, 136, 136, 136, 138, 138, 138, 138, 142, 142, 142, 142, 144, 144, 145, 145, 146, 146, "…", 394, 394, 403, 403, 403, 403, 410, 410, 410, 410]}, "(0, 0, ζ)": {"ζ = 0": [0, 0, 0, 52, 55, 56, 57, 57, 60, 60, 61, 69, 71, 74, 77, 78, 81, 82, "…", 384, 390, 390, 391, 392], "ζ = 1/4*": [14, 15, 26, 41, 44, 55, 59, 60, 62, 65, 68, 70, 70, 72, 74, 74, "…", 384, 390, 390, 391, 392], "ζ = 1/2": [28, 28, 29, 29, 51, 51, 58, 58, 63, 63, 65, 65, 68, 68, 80, 80, 82, 82, 83, 83, 93, 93, 98, 98, 100, 100, 102, 102, 106, 106, "…", 369, 369, 383, 383, 384, 384, 390, 390, 391, 391]}}, "density_of_states": {"bin_width_cm-1": 25, "percent_of_modes": [0, 0, 1, 3, 7, 13, 17, 16, 12, 5, 3, 3, 3, 7, 6, 4, 1]}, "mean_frequency_cm-1": 212, "mean_frequency_by_element_cm-1": {"Nb": 176, "S": 312}, "debye_temperature_of_the_mean_frequency_K": 407, "widest_gap_cm-1": 0, "zero_point_energy_meV_per_atom": 39.4, "vibrational_free_energy_meV_per_atom": {"50 K": 39, "100 K": 37, "200 K": 23, "298 K": -1, "600 K": -116, "1000 K": -327}, "vibrational_entropy_J_per_K_mol_atoms": {"50 K": 1.5, "100 K": 7.3, "200 K": 19.0, "298 K": 27.6, "600 K": 44.2, "1000 K": 56.7}, "isochoric_heat_capacity_J_per_K_mol_atoms": {"50 K": 4.3, "100 K": 12.9, "200 K": 20.3, "298 K": 22.6, "600 K": 24.3, "1000 K": 24.7}, "isochoric_specific_heat_at_298_K_J_per_g_K": 0.294, "mean_on_site_force_constant_N_per_m": {"Nb": 187, "S": 195}, "rms_displacement_along_one_axis_at_298_K_Å": {"Nb": 0.061, "S": 0.065}, "rms_displacement_along_one_axis_at_0_K_Å": {"Nb": 0.034, "S": 0.044}, "rms_displacement_by_axis_at_298_K_Å": {"Nb": {"a": 0.06, "b": 0.062, "c": 0.062}, "S": {"a": 0.066, "b": 0.063, "c": 0.067}}}, "structure": {"cell": {"a": 18.58, "b": 3.39, "c": 19.852}, "sites": [["Nb", "4c", 0.0079, 0.25, 0.2265], ["Nb", "4c", 0.102, 0.25, 0.3645], ["Nb", "4c", 0.1188, 0.25, 0.8333], ["Nb", "4c", 0.1385, 0.25, 0.5201], ["Nb", "4c", 0.1705, 0.25, 0.1516], ["Nb", "4c", 0.201, 0.25, 0.6779], ["Nb", "4c", 0.2553, 0.25, 0.2963], ["Nb", "4c", 0.2813, 0.25, 0.9195], ["Nb", "4c", 0.2986, 0.25, 0.5346], ["Nb", "4c", 0.3597, 0.25, 0.758], ["Nb", "4c", 0.43, 0.25, 0.1211], ["Nb", "4c", 0.4488, 0.25, 0.6155], ["Nb", "4c", 0.4502, 0.25, 0.4486], ["Nb", "4c", 0.4668, 0.25, 0.9558], ["S", "4c", 0.0966, 0.25, 0.034], ["S", "4c", 0.2892, 0.25, 0.0799], ["S", "4c", 0.3223, 0.25, 0.411], ["S", "4c", 0.3786, 0.25, 0.2386], ["S", "4c", 0.4857, 0.25, 0.8224]], "relaxed_in": "r²SCAN", "starting_structure": "a measured one from the Crystallography Open Database"}, "ground_state": {"method": "r²SCAN", "program": "dft", "energy_above_hull_meV_per_atom": 0, "magnetic_order": "none"}, "notes_on_the_results": {"notes": ["The zone's boundary is listed only where a wave doubles the cell. The softest mode there has 89% of its kinetic energy on Nb and 11% on S, and moves the atoms mostly along a.", "The spectrum has no gap wider than 6 cm⁻¹."]}, "run_times": {"this_property": ["r²SCAN single point, 384 runs: from 93 s (76 atoms, 48 k-points) to 35 min (152 atoms, 40 k-points) on 16 vCPUs, summing to 51 h.", "phonopy, phonon spectrum and thermal properties from given force constants (76 atoms): 6 s on 4 vCPUs (AMD EPYC).", "phonopy, phonon density of states from given force constants (76 atoms): 5 s on 4 vCPUs (AMD EPYC).", "phonopy, phonon dispersion from given force constants (76 atoms): 6 s on 4 vCPUs (AMD EPYC).", "Together these used 811 vCPU-hours."]}}